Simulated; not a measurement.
{"formula": "YCuO3", "space_group": "P6_3cm", "property": "lattice thermal conductivity", "of": {"temperature_K": 300}, "method": {"name": "harmonic phonons by finite displacements in r²SCAN", "program": "Our DFT code for the forces and phonopy 4.13 for the interpolation, with our own scripts for the force constants and sums", "known_error": "In our tests of r²SCAN, 11 of 136 crystals with a measured structure had an imaginary mode, and in 7 crystals whose lowest mode was at 20i to 73i cm⁻¹, VASP's lay within 9 cm⁻¹ of it."}, "notes": ["The electrons are smeared by 0.15 eV, which weakens any anomaly that comes from the Fermi surface.", "In a metal an imaginary mode can depend on the functional: in our test on a compound without moments, one of about 70i cm⁻¹ in r²SCAN was a real 75 in PBEsol.", "The k-points can move a metal's low modes far: in our tests a denser mesh raised one by half in one metal, and made a large imaginary one real in another."], "caution": "Some of these results are doubtful; see the notes after them.", "values": {"conductivity_W_per_m_K": null}, "structure": {"cell": {"a": 6.195, "c": 10.995}, "sites": [["Y", "2a", 0, 0, 0], ["Y", "4b", "1/3", "2/3", 0.0369], ["Cu", "6c", 0.3335, 0, 0.2719], ["O", "2a", 0, 0, 0.2883], ["O", "4b", "1/3", "2/3", 0.259], ["O", "6c", 0.3138, 0, 0.1085], ["O", "6c", 0.3523, 0, 0.4357]], "relaxed_in": "r²SCAN", "starting_structure": "a calculated one from the Alexandria database"}, "ground_state": {"method": "r²SCAN", "program": "our DFT code", "energy_above_hull_meV_per_atom": 70, "magnetic_order": "none"}, "notes_on_the_results": {"notes": ["No conductivity was calculated, since the Boltzmann equation needs every phonon to be real.", "The imaginary modes weren't calculated again with more k-points, although too few can make one where the bands are steep.", "There are imaginary modes at 2 of the 4 wavevectors that were calculated. The lowest calculated mode is 187i cm⁻¹ at Γ. It has 75% of its kinetic energy on O and 25% on Cu, and moves the atoms mostly perpendicular to c. O moves furthest. So the crystal, as calculated, would distort at 0 K, unless zero-point motion prevents it. Heat can make such a structure stable, which harmonic phonons can't show.", "The remaining notes are on the crystal's structure and ground state.", "Another structure of this formula, one from Alexandria in space group Pbcm, lies 62 meV per atom below the crystal.", "The ground state's bands, in r²SCAN, touch or overlap only slightly, and that functional can close a real gap."]}, "run_times": {"this_property": ["Our DFT code, r²SCAN single point (30 atoms, 144 k-points): 92 s on 4 vCPUs (Intel Xeon).", "Our DFT code, r²SCAN single point, 80 runs: from 24 s (30 atoms, 144 k-points) to 5.0 min (60 atoms, 72 k-points) on 16 vCPUs, summing to 2.7 h.", "phonopy, phonon spectrum and thermal properties from given force constants (30 atoms): 3 s on 4 vCPUs (Intel Xeon).", "phonopy, phonon density of states from given force constants (30 atoms): 2 s on 4 vCPUs (Intel Xeon).", "Together these used 43 vCPU-hours."]}}